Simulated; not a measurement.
{"film": "amorphous Ga–Zn oxide (Ga:Zn = 2:1)", "defect": "one added H", "method": "Plane-wave PAW DFT in VASP 6.6.1, with the potentials In_d, Ga_d_GW, Zn, O and H, at 450 eV, in a periodic amorphous cell of about 72 metal atoms, made self-consistent at the one k-point (¼, ¼, ¼). Each run begins with a rough one in PBEsol, which in a charged cell gives a BRMIX warning, as it starts from neutral atoms. Every run is a single point at a structure that r²SCAN relaxed in our DFT code, in a cell that a learned potential had quenched. A defect's structure is a minimum from a search about one site. It needn't be the lowest there, nor its charge the stable one. The cell has one defect for about 100 O, and a uniform background cancels any charge. Its O are matched to the perfect film's by the least movement, which also names any vacant site, and a distance from the defect is from the nearest of that site and its H. r²SCAN and LAK are meta-GGAs, and HSE06 is a screened hybrid. A shift is a core electron's binding energy, as XPS sees it, less its element's mean in the perfect cell. An initial-state shift has no hole, and is that of the depth of r²SCAN's 1s level, for the metals too. A shift with the hole comes from the cost in total energy of taking an electron from one atom's O 1s, In 3d, Ga 2p or Zn 2p shell and out of the cell, while the valence electrons relax, without spin, and the atoms and the other core electrons are held. That cost less the 1s level's depth is set against its mean over eight O, or two atoms of that metal, drawn at random from the perfect cell, and the difference is added to the initial-state shift. A defect's cell is aligned with the perfect one on the levels of the half of the atoms that lie furthest from the defect. The atoms described are any hydroxyl's O, the nearest metal to any H on metal and, where electrons are trapped, the nearby metal or pair of metals whose spheres gain most s electrons in r²SCAN. Beside an H, those must also match the metals that hold the electrons in our DFT code. If that leaves no O or no metal, the most changed one is added, which is that within 4 Å whose 1s level the defect moves most, up or down. In, Ga and Zn count as bonded to O within 2.65, 2.35 and 2.5 Å, and to H within 2.45, 2.2 and 2.25, and H to O within 1.3.", "film's_making": "The film is modelled by 8 cubic, periodic and stoichiometric cells of 168 atoms, with no surface and no hydrogen of their own. A learned potential cooled each from a melt, at 10 K/ps from 1,900 to 700 K, at no pressure. r²SCAN relaxed the cells to zero pressure, though a cube keeps a shear stress of about 1 GPa, and aged them: it put a vacancy (neutral, and +2) or a proton at each O, or a hydride beside each metal atom, relaxed, undid that and relaxed again, and kept any form that was over 0.04 eV lower with no O–O or metal–metal bond. A wider search can still find lower ones. A sputtered or ALD film isn't made so, and its structure may differ.", "known_errors": "An initial-state shift can have the wrong sign beside a defect: in our first 450 or so defects, r²SCAN's hole added 0.4 to 1.0 eV at a hydroxyl, and took 0.3 to 1.0 eV from a metal with trapped electrons, 0.2 ± 0.1 from a hydride's metal and 0.1 ± 0.2 from an O beside a vacancy. Beside a charged defect that was alone, with no free carriers, the shifts would be roughly 0.2 eV higher for each positive charge and lower for each negative one, which can be 100% of them, and that isn't added. The few drawn atoms leave the zero of the shifts with a hole unsure by about 0.04 eV, or 8% of a shift of 0.5 eV. In five defects' cells, a cutoff of 600 eV or four k-points moved r²SCAN's shifts by at most 0.01 eV, or 2% of their mean size. Between gases, such shifts were within about 5% of those of PySCF with all electrons, though each metal had only two or three gases. No larger cell was tried, and no second code has repeated a film.", "lab_check": "Against hydroxyls' measured O 1s shifts in eight crystalline hydroxides and oxyhydroxides, r²SCAN's were 14% (0.16 eV) off on average, mostly too small, which passes our bar of 25%. LAK's and HSE06's were 12% off. In amorphous InGaZnO₄, ZnGa₂O₄ and ZnAl₂O₄, seven separations of O 1s from a metal's line, less the same in that metal's own oxide, were 92% (0.23 eV) off in r²SCAN, which misses that bar, though the sources themselves scatter by 0.1 to 0.3 eV. The shifts of metal–metal bonds in GaSe and InSe had the right sign and were 33% too small, but are too few for a test. No shift at a vacancy or a hydride was checked.", "series": "XPS shifts: added H atoms in amorphous Ga–Zn oxide (Ga:Zn = 2:1)", "cell": {"name": "cell 5, site 164", "atoms_with_no_defect": "Ga48 Zn24 O96", "side_Å": 12.79, "film's_density_g/cm³": 5.08}, "charge": "−1", "hydrogen_is": "a hydroxyl", "atoms_within_4_Å_of_the_defect_or_described_below,_by_their_numbers_in_this_cell,_xyz_in_Å": "H 168: 0.00 0.00 0.00; O 104: 0.78 -0.55 -0.17; O 72: -1.63 -1.41 0.41; Ga 26: -0.47 -2.25 -0.90; Zn 49: 1.26 -0.38 -2.13; Zn 60: 2.27 0.24 1.09; O 121: 0.80 1.45 -2.12; O 130: -2.30 1.58 0.14; O 110: 1.69 2.10 0.92; Ga 18: 1.28 2.59 -0.76; O 89: -0.31 -1.45 -2.61; Ga 46: -3.00 -0.17 0.20; O 164: -1.46 0.50 2.67; O 116: 1.65 -1.05 2.48; Ga 21: 0.04 -0.44 3.14; O 159: 3.44 0.10 -0.53; Ga 15: -2.11 2.02 1.92; Zn 57: -1.78 -2.72 1.72; O 123: -0.19 3.72 -0.59; O 92: -3.58 -0.63 -1.48; Ga 34: 1.44 -3.66 0.12; Zn 67: -2.12 3.27 -0.76", "about_this_form": ["Its H is bonded as at charge +1, and metals nearby trap the two further electrons. Except in Ga-rich films with no In, such forms nearly always lie over their site's form at +1 in HSE06, even with the Fermi level at the conduction edge.", "The film doesn't go back once this defect is undone, so its changes include a lasting rearrangement."], "atoms": [{"line": "O 1s of atom 104", "is": "a hydroxyl's O", "neighbours_(and_how_many_O_each_metal_has)": "Zn at 2.02 Å (4 O), Zn at 2.11 Å (5 O), Ga at 2.23 Å (4 O); H at 0.967 Å", "from_the_defect_Å": 0.97, "in_the_perfect_film": "Ga at 1.79 Å (4 O), Ga at 1.86 Å (4 O), Zn at 2.02 Å (4 O)", "moved_from_there_Å": 2.61, "initial-state_shift_in_r²SCAN_eV": -0.06, "of_which_the_change_from_the_perfect_film_eV": -0.03, "shift_with_the_hole_eV": {"r²SCAN": 0.41, "LAK": 0.49, "HSE06": 0.38}}, {"line": "Ga 2p of atom 34", "is": "a metal with a share of the trapped electrons", "neighbours": "O at 1.93, 1.94 and 1.96 Å; nearest metal Ga at 2.58 Å", "from_the_defect_Å": 3.93, "in_the_perfect_film": "O at 1.79, 1.86, 1.87 and 1.87 Å; nearest metal Ga at 3.09 Å", "moved_from_there_Å": 0.36, "s_electrons_gained_in_r²SCAN": 0.13, "initial-state_shift_in_r²SCAN_eV": 0.43, "of_which_the_change_from_the_perfect_film_eV": 0.09, "shift_with_the_hole_eV": {"r²SCAN": 0.01, "LAK": 0.05, "HSE06": 0.0}}], "other_atoms_within_4_Å": {"columns": "the atom (and its neighbours), its distance from the defect in Å, its initial-state shift in r²SCAN, and the change in that from the perfect film, in eV", "rows": ["O 72 (Ga2Zn) 2.20 -0.04 0.30", "Ga 26 (4 O) 2.47 0.03 0.21", "Zn 49 (4 O) 2.50 -0.17 -0.20", "Zn 60 (5 O, was 4 O) 2.53 -0.16 -0.41", "O 121 (Ga2Zn) 2.69 0.08 -0.03", "O 130 (Ga2Zn) 2.79 0.20 0.17", "O 110 (Ga2Zn) 2.85 -0.43 -0.07", "Ga 18 (4 O) 2.99 -0.32 0.03", "O 89 (GaZn2) 3.00 -0.63 -0.25", "Ga 46 (4 O) 3.01 0.03 0.23", "O 164 (Ga2Zn) 3.09 -0.06 0.01", "O 116 (Ga2Zn) 3.16 0.32 -0.19", "Ga 21 (4 O) 3.17 0.40 0.06", "O 159 (Ga2Zn) 3.49 -0.03 -0.26", "Ga 15 (4 O) 3.50 -0.12 0.07", "Zn 57 (3 O, was 4 O) 3.68 0.88 0.80", "O 123 (Ga2Zn) 3.77 -0.12 0.06", "O 92 (Ga2Zn) 3.92 0.14 0.09", "Zn 67 (4 O) 3.97 0.21 0.17"]}, "initial-state_shifts_in_r²SCAN_of_the_cell's_95_O_other_than_a_hydroxyl's": {"mean_change_from_the_perfect_film_of_the_10_within_4_Å_eV": -0.02, "greatest_eV": {"here": 0.96, "at_the_same_sites_in_the_perfect_film": 0.9}, "number_over_+0.8_eV": {"here": 1, "at_the_same_sites_in_the_perfect_film": 1}}, "rough_addition_to_the_shifts_beside_the_defect_if_it_were_alone,_with_no_background_or_free_carriers,_as_a_point_charge_in_the_film's_calculated_static_permittivity_eV": -0.26, "mean_seconds_for_one_hole_on_16_vCPUs,_with_the_last_two_starting_from_r²SCAN's_orbitals": {"the start in PBEsol": 186, "r²SCAN": 227, "LAK": 254, "HSE06": 2584}, "run_times": ["r²SCAN ground state, with core levels and field gradients, in VASP, 2 runs (168 to 169 atoms): 544 to 681 s each on 16 vCPUs (AMD EPYC).", "single points with a core hole in r²SCAN, then LAK, then HSE06, in VASP, 2 runs (169 atoms): 2,709 to 3,796 s each on 16 vCPUs (Intel Xeon).", "LAK ground state, with core levels and field gradients, in VASP (169 atoms): 860 s on 16 vCPUs (AMD EPYC).", "HSE06 ground state, with core levels and field gradients, in VASP (169 atoms): 4,539 s on 16 vCPUs (AMD EPYC)."]}